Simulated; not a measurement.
{"property": "migration barrier of a dopant or an impurity", "host": "BN", "host_structure": "hexagonal", "guest": "Si", "defect": "interstitial Si", "charge": 0, "unpaired_electrons": 2, "choice_of_charge": "A rough first look in r²SCAN tried the charges +4, +2 and 0. This one was taken as the lowest of those over part of the gap. It needn't be the stable one at a given Fermi level.", "definition": "The highest point of the lowest path that was found on which the guest can travel without end in at least one direction, counted from the defect's lowest form (a form is a relaxed local minimum), at a fixed charge and spin. As for diffusion in equilibrium, the path needn't pass through that form, though a guest that starts there has to get out of it first. The guest may take a host atom's site while that atom stays beside it (within 3.3 Å for the lowest form, unless the path has a lower one, and about 4.7 Å on the way, or 0.3 Å more in the larger cell). It leaves out the energy to form the defect, and any trapping at others.", "method": "Plane-wave PAW DFT in our DFT code, on the host's measured lattice (Wyckoff, Crystal Structures, volume 1, 1963), with the supercell fixed and all atoms free, but for one far atom in each layer, whose two coordinates along the layer were fixed to keep the layers in register. Forms were relaxed from many starts and joined by climbing-image elastic bands, in r²SCAN at 420 eV, in 128 sites with one mean-value k-point. The search then went on from its low forms and hops in 432 sites with the Γ point. In all it took 171 relaxations and 172 bands in r²SCAN. r²SCAN's barrier is from single points on the deciding structures, at 520 eV with one mean-value k-point. HSE06's adds to each of those the change from r²SCAN to HSE06 in the 128-site cell, where both relaxed the forms and the bands. HSE06 had no search of its own. The number of unpaired electrons was held, and a path on which it changes could be lower. There is no zero-point, thermal, spin–orbit or added dispersion term.", "known_errors": "Against measured barriers of interstitials, r²SCAN missed 13 in covalent semiconductors, mostly silicon, by 0.11 eV on average (at worst 0.75 too low); 5 of H, Li and He in TiO₂, SnO₂ and In₂O₃ by 0.42 eV on average (at worst 1.15 too low); and 10 loosely measured ones, most in nitrides, by 0.43 eV on average (at worst 1.15 too low). HSE06 did about as well. None was of a halogen or in HfO₂, ZrO₂ or Al₂O₃, and a measured barrier can include trapping or be along a harder direction. The search can miss a lower form or path. A second one, with other random starts and twice the effort, moved 3 of 97 barriers by over 0.1 eV. VASP, on the same structures, came within 0.02 eV of 18 r²SCAN barriers of closed-shell defects in hosts with a gap, on average, and 0.11 at worst.", "migration_barrier_eV": {"r2SCAN": 0.22, "HSE06": 0.17}, "r2SCAN_barrier_is_for_travel": "within the (0 0 1) plane", "directions": {"about": "These are r²SCAN's as relaxed, and those by extent count from form A. Directions and planes are in the conventional cell, and stand for their equivalents, which together may span more dimensions than one path does. All but the lowest had a lighter search, and so are upper bounds.", "r2SCAN_barriers_by_extent_of_travel_eV": {"within the (0 0 1) plane": 0.22}}, "path": {"about": "Structures and energies here are r²SCAN's as relaxed, before the final single points, and energies count from form A. A letter stands for all of a form's copies by symmetry, and a hop may be taken either way. Up to five of the lowest forms are listed, with those on the path. Other atoms than those named may lie well off their sites.", "forms": {"A": {"r2SCAN_energy_eV": 0.0, "is": "Si between the sites. Nearest to the guest are 1 N at 2.00 Å and 3 B at 2.34 Å."}, "B": {"r2SCAN_energy_eV": 0.37, "is": "Si 0.3 Å from a site of B, with a displaced B atom 1.9 Å from it. Nearest to the guest are 3 N at 1.69 Å and 1 B at 1.89 Å."}, "C": {"r2SCAN_energy_eV": 1.45, "is": "Si 0.7 Å from a site of B, with a displaced B atom 2.0 Å from it. Nearest to the guest are 3 N at 1.70 to 1.73 Å and 1 B at 1.98 Å."}, "D": {"r2SCAN_energy_eV": 1.9, "is": "Si 0.4 Å from a site of B, with a displaced B atom 1.9 Å from it. Nearest to the guest are 3 N at 1.67 to 1.76 Å and 1 B at 1.85 Å."}, "E": {"r2SCAN_energy_eV": 2.1, "is": "Si 0.4 Å from a site of B, with a displaced B atom 2.0 Å from it. Nearest to the guest are 3 N at 1.71 to 1.72 Å and 1 B at 2.04 Å."}}, "hops": [{"hop": 1, "between": ["A", "A"], "largest_moves": "Si by 1.5 Å", "r2SCAN_energies_along_it_eV": [0.0, 0.04, 0.22, 0.04, 0.0], "is_the_highest": true}], "a_sequence_of_hops_that_repeats": [1], "at_the_highest_saddle": "Nearest to the guest are 2 N at 2.32 Å, 2 B at 2.35 Å and 4 B at 2.80 Å."}, "other_spins_with_energies_over_this_lowest_form": [{"unpaired_electrons": 0, "is_a_closed_shell": true, "lowest_form_eV": {"r2SCAN_in_the_smaller_cell": 0.3}, "top_of_its_path_eV": {"r2SCAN_in_the_smaller_cell": 0.46}}], "r2SCAN_as_relaxed_by_sites_in_the_supercell_eV": {"128": 0.23, "432": 0.22, "128, for the larger cell's form and saddle": 0.23}, "structures": {"about": "The cells are the host's measured ones. The atoms are those within 4.5 Å of the guest, in Å from it, as r²SCAN relaxed them. The saddle needn't lie beside the lowest form.", "space_group": "P6_3/mmc (194)", "conventional_cell_ang": [[2.504, 0.0, 0.0], [-1.252, 2.169, 0.0], [0.0, 0.0, 6.661]], "supercell_ang": [[15.024, 0.0, 0.0], [-7.512, 13.011, 0.0], [0.0, 0.0, 19.983]], "lowest_form": ["Si 0.00 0.00 0.00", "N 0.00 0.00 2.00", "B -1.28 -0.74 1.81", "B 0.00 1.48 1.81", "B 1.28 -0.74 1.81", "B 0.00 0.00 -2.53", "N 0.00 1.46 -2.48", "N -1.26 -0.73 -2.48", "N 1.26 -0.73 -2.48", "N -2.52 0.00 1.78", "N 1.27 2.18 1.78", "N 2.53 0.00 1.78", "N -1.27 2.18 1.79", "N -1.26 -2.19 1.79", "N 1.26 -2.19 1.79", "B -2.52 1.45 1.73", "B 2.52 1.45 1.73", "B 0.00 -2.91 1.73", "B 1.25 2.17 -2.28", "B 2.51 0.00 -2.28", "B -1.25 2.17 -2.28", "B -2.51 0.00 -2.28", "B -1.25 -2.17 -2.28", "B 1.25 -2.17 -2.28", "N 2.50 1.44 -2.22", "N -2.50 1.44 -2.22", "N 0.00 -2.89 -2.22", "B -3.76 -0.72 1.62", "B -1.26 3.62 1.62", "B 1.26 3.62 1.62", "B -2.51 -2.90 1.62", "B 3.76 -0.72 1.62", "B 2.51 -2.90 1.62", "N 1.25 3.61 -2.11", "N -1.25 3.61 -2.11", "N -3.75 -0.72 -2.11", "N 3.75 -0.72 -2.11", "N -2.50 -2.89 -2.11", "N 2.50 -2.89 -2.11"], "highest_saddle": ["Si 0.00 0.00 0.00", "N 0.00 -0.70 2.22", "N 0.00 0.70 -2.22", "B 0.00 0.78 2.21", "B 0.00 -0.78 -2.21", "B -1.26 1.43 -2.04", "B 1.27 1.43 -2.04", "B -1.26 -1.43 2.04", "B 1.27 -1.43 2.04", "N -1.27 1.49 2.22", "N -1.27 -1.49 -2.22", "N 1.27 1.49 2.22", "N 1.27 -1.49 -2.22", "N -2.51 0.70 -2.02", "N -2.51 -0.70 2.02", "N 2.51 0.70 -2.02", "N 2.51 -0.70 2.02", "B -2.51 0.75 2.05", "B -2.51 -0.75 -2.05", "B 2.51 -0.75 -2.05", "B 2.51 0.75 2.05", "N -1.25 2.87 -1.89", "N 1.25 2.87 -1.89", "N -1.25 -2.87 1.89", "N 1.25 -2.87 1.89", "B -1.26 2.92 2.01", "B 1.26 2.92 2.01", "B -1.26 -2.92 -2.01", "B 1.26 -2.92 -2.01", "B 0.00 3.59 -1.84", "B 0.00 -3.59 1.84", "N 0.00 3.63 1.94", "N 0.00 -3.63 -1.94", "B -3.76 1.42 -1.85", "B -3.76 -1.42 1.85", "B 3.76 1.42 -1.85", "B 3.76 -1.42 1.85", "N -3.76 1.46 1.87", "N -3.76 -1.46 -1.87", "N 3.76 -1.46 -1.87", "N 3.76 1.46 1.87"]}, "warnings_in_any_run_including_those_set_aside": {"cutoff_below_recommended": "The cutoff of 420 eV is below the recommended 500 eV.", "changed_spin": "The magnetic moment of an atom or the cell changed by 0.1 Bohr magnetons between two SCF runs.", "lost_moment": "An atom or the cell lost its initial magnetic moment.", "neb_end_point": "The last end point has a residual force of 0.17 eV/Å, so the barrier from this end point is underestimated.", "neb_electronic_states": "The barrier may be based on energies from two different electronic states.", "barrier_in_doubt": "The path is highest at an end point, so it has no barrier, to the accuracy of force_tolerance."}, "run_times": ["a first look at one charge, with several r²SCAN relaxations side by side, in our DFT code (129 atoms): 221 s on 16 vCPUs (AMD EPYC).", "a stretch of the search, which is many r²SCAN relaxations and elastic bands, in our DFT code, 8 runs (129 atoms): 2,236 to 6,459 s each on 16 vCPUs (AMD EPYC, Intel Xeon).", "r²SCAN single point, in our DFT code, 6 runs (129 atoms): 11 to 26 s each on 16 vCPUs (AMD EPYC, Intel Xeon).", "a stretch of the search, which is many r²SCAN relaxations and elastic bands, in our DFT code (433 atoms): 2,354 s on 32 vCPUs (AMD EPYC).", "r²SCAN single point, at the higher cutoff and on the finer mesh, in our DFT code, 2 runs (433 atoms): 192 to 194 s each on 16 vCPUs (AMD EPYC).", "relaxations in r²SCAN and then in HSE06, in our DFT code (129 atoms): 155 s on 16 vCPUs (AMD EPYC).", "elastic bands in r²SCAN and then in HSE06, with their ends' relaxations, in our DFT code (129 atoms): 674 s on 16 vCPUs (AMD EPYC).", "HSE06 single point, in our DFT code (129 atoms): 98 s on 16 vCPUs (Intel Xeon)."]}